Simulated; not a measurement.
{"formula": "RbIn5S8", "space_group": "C2/m", "property": "large polarons", "method": {"name": "r²SCAN, by Fröhlich's model and Feynman's solution of it, from the band masses, the Born charges and the vibrations at Γ", "program": "dft", "known_error": "In our tests on six simple semiconductors and halides, the electrons' coupling lay within 20% of the value that follows from measurements in five (listed by Devreese, arXiv:cond-mat/0004497) and was half of it in CuCl (whose measured phonon we took from memory), and holes, edges of d or f bands and compounds of Pb, Bi or Po weren't tested."}, "notes": ["Spin–orbit coupling is left out. Where an edge is made of the levels of In, other than s levels, it can change that carrier's mass severalfold, and the other values change with the mass.", "Masses are in electron masses, at the polar phonons' energy from each band edge, and α is the Fröhlich coupling. The model leaves out short-range forces, which can trap a carrier whatever its α.", "Here k is in the reciprocal vectors of the cell that is given.", "The remaining notes are on the crystal's structure and ground state.", "The gap in r²SCAN is typically 20 to 30% too narrow, by our tests."], "caution": "Some of these results are doubtful; see the notes after them.", "structure": {"cell": {"a": 19.122, "b": 3.883, "c": 9.346, "beta": 103.11}, "sites": [["Rb", "2a", 0, 0, 0], ["In", "2d", 0, 0.5, 0.5], ["In", "4i", 0.1484, 0, 0.4224], ["In", "4i", 0.2111, 0, 0.8389], ["S", "4i", 0.0837, 0, 0.6313], ["S", "4i", 0.2634, 0, 0.3469], ["S", "4i", 0.3345, 0, 0.0209], ["S", "4i", 0.4264, 0, 0.705]], "relaxed_in": "r²SCAN", "starting_structure": "a calculated one from the Materials Project"}, "values": {"electron_frohlich_coupling": null, "electron_polaron_binding_meV": null, "electron_polaron_mass_m_e": null, "hole_frohlich_coupling": null, "hole_polaron_binding_meV": null, "hole_polaron_mass_m_e": null, "mean_longitudinal_polar_phonon_meV": null}, "ground_state": {"method": "r²SCAN", "program": "dft", "energy_above_hull_meV_per_atom": 0, "magnetic_order": "none"}, "notes_on_the_results": {"notes": ["A polar vibration is so soft that the coupling depends on small errors in the forces. The lowest polar one lies at 23 cm⁻¹, and its kinetic energy is 88% Rb. Adding (2.5 meV)² to the square of each vibration's energy changes the coupling by more than our limit of 8%.", "ε∞ is 6.18 and ε₀ is 22.7, and 1/ε∞ − 1/ε₀, as a mean over directions, is 0.117. The longitudinal polar modes that screen most lie between 4 and 39 meV. One mean stands for them only roughly. Of all this, only ε∞ counts as a value.", "Electrons, at Γ: the conductivity mass is 0.20, and α uses ⟨√m⟩² = 0.20. Summed over the polar modes, α is 1.42, and with a mean phonon of 22 meV the length √(ħ/2mω) is 30.0 Å. The polaron is bound by 31.2 meV, and its mass is 0.25. None of these numbers for the electrons counts as a value, since they rest on that soft vibration.", "Holes, at a point near k = (0.96, 0.24, −0.02): the conductivity mass is 1.1, and α uses ⟨√m⟩² = 1.4. Summed over the polar modes, α is 3.70, and with a mean phonon of 22 meV the length √(ħ/2mω) is 11.1 Å. The polaron is bound by 86.3 meV, and its mass is 4.0. With the band's anisotropy, the coupling is taken to add to the polaron's mass as α = 4.86 would in a round band. By direction and band, the masses run from about 0.53 to 4.8 or more, so one mass stands for them only roughly. Another valley at the zone-boundary point k = (0.5, 0.5, −0.5), 0.06 eV further from the gap, is left out. None of these numbers for the holes counts as a value, since they rest on that soft vibration."]}, "run_times": {"this_property": ["r²SCAN DFPT Γ-point phonons, permittivity and Born charges with their ground state (14 atoms, 60 k-points, further k-points of its own for the field's response): 54 s on 16 vCPUs (AMD EPYC).", "r²SCAN DFPT Γ-point phonons with their ground state (14 atoms, 192 k-points): 65 s on 16 vCPUs (AMD EPYC).", "r²SCAN single point with band energies, 2 runs (14 atoms, 24 k-points): 12 s (bands at 105 k-points) and 25 s (bands at 392 k-points) on 16 vCPUs (AMD EPYC).", "r²SCAN single point with band energies, 3 runs (14 atoms, 24 k-points): from 7 s (bands at 5 k-points) to 9 s (bands at 12 k-points) on 4 vCPUs (AMD EPYC), summing to 24 s.", "Together these used 43 vCPU-minutes."]}}